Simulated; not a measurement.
{"formula": "Cs2AgInCl6", "space_group": "Fm-3m", "property": "Seebeck coefficient against doping and temperature", "of": {"carriers": "holes"}, "method": {"name": "Boltzmann equation at a constant relaxation time, on HSE06's bands with spin–orbit coupling, as our own script fitted them to its levels and r²SCAN's", "program": "The DFT code and BoltzTraP2 26.3.1", "known_error": "In our only tests with gaps over 1 eV in r²SCAN, on three oxides and TiCoSb, whose gaps reach 2.2 eV, it fell short of all 14 measured coefficients, typically by a third."}, "notes": ["BoltzTraP2 interpolated the bands from 98 k-points that symmetry leaves distinct, and misses further points near the edges by about 2 meV.", "Each mass is that of one parabolic band with as many holes and the same conductivity or Seebeck coefficient.", "While one sign of carrier conducts, the coefficient depends on how the relaxation time changes with energy, and not on its length. The second set of values has scattering in proportion to the density of states, which in doped crystals missed measurements by more, nearly always falling short, and sometimes had the wrong sign.", "The highest power factor is sought among the dopings of 10¹⁷ to 10²¹ per cm³ that give the coefficient the carriers' own sign, and leave the Fermi level within 0.5 eV of the gap.", "Doping only moves the Fermi level in the static crystal's bands, which is crude at 10²¹ per cm³. Phonon drag and polarons are left out, and whether the crystal can be so doped or so heated isn't calculated.", "The remaining notes are on the crystal's structure and ground state.", "r²SCAN+rVV10 puts Cu's and Ag's filled d levels too high, so such a compound's gap is typically 1 to 2 eV too narrow, and can close."], "structure": {"cell": {"a": 10.423}, "sites": [["Cs", "8c", 0.25, 0.25, 0.25], ["Ag", "4a", 0, 0, 0], ["In", "4b", 0.5, 0.5, 0.5], ["Cl", "24e", 0.2576, 0, 0]], "relaxed_in": "r²SCAN+rVV10", "starting_structure": "a measured one from the Crystallography Open Database"}, "values": {"net_doping_per_cm3": [1e+18, 1e+19, 1e+20, 1e+21], "seebeck_coefficient_microvolt_per_K": {"300 K": [650, 451, 253, 67], "600 K": [706, 507, 309, 113], "900 K": [735, 537, 338, 138]}, "seebeck_coefficient_with_scattering_by_density_of_states_microvolt_per_K": {"300 K": [642, 444, 248, 65], "600 K": [701, 502, 304, 107], "900 K": [728, 530, 331, 130]}, "conductivity_over_relaxation_time_1e18_per_ohm_m_s": {"300 K": [0.039, 0.39, 3.9, 36], "600 K": [0.036, 0.36, 3.6, 34], "900 K": [0.034, 0.34, 3.4, 32]}, "fermi_level_below_the_valence_band_top_eV": {"300 K": [-0.14, -0.08, -0.02, 0.1], "600 K": [-0.32, -0.2, -0.08, 0.09], "900 K": [-0.52, -0.34, -0.15, 0.07]}, "conductivity_mass_in_electron_masses": {"300 K": [0.72, 0.72, 0.73, 0.79], "600 K": [0.77, 0.77, 0.78, 0.83], "900 K": [0.83, 0.83, 0.83, 0.89]}, "seebeck_mass_in_electron_masses": {"300 K": [3.4, 3.3, 3.2, 2.3], "600 K": [2.6, 2.6, 2.5, 2.1], "900 K": [2.2, 2.2, 2.1, 1.8]}, "highest_power_factor_over_relaxation_time_1e10_W_per_m_K2_s": {"300 K": 29, "600 K": 51, "900 K": 65}, "doping_at_that_power_factor_per_cm3": {"300 K": 3e+20, "600 K": 5e+20, "900 K": 6e+20}, "seebeck_coefficient_at_that_power_factor_microvolt_per_K": {"300 K": 171, "600 K": 177, "900 K": 182}, "gap_of_these_bands_eV": 2.35}, "ground_state": {"method": "r²SCAN+rVV10", "program": "dft", "energy_above_hull_meV_per_atom": 0, "magnetic_order": "none"}, "notes_on_the_results": {"notes": ["The bands are r²SCAN's, corrected by a fit to HSE06's own levels at 39 k-points. Near the edges the fit misses a point that is left out of it by about 1 meV, on average.", "The bands have a gap of 2.35 eV, against a gap of 1.54 eV in r²SCAN with spin–orbit coupling.", "Within 0.3 eV of their top, the valence bands have maxima at Γ (one valley, shared by 2 bands)."]}, "run_times": {"this_property": ["r²SCAN single point, 2 runs (10 atoms): 6 s (3×3×3 k-mesh) and 8 s (5×5×5 k-mesh) on 4 vCPUs (Intel Xeon).", "r²SCAN single point with band energies, 2 runs (10 atoms, 3×3×3 k-mesh): 5 s (bands at 2 k-points) and 8 s (bands at 20 k-points) on 4 vCPUs.", "r²SCAN+SOC single point with band energies, 2 runs (10 atoms, 3×3×3 k-mesh): 13 s (bands at 3 k-points) and 19 s (bands at 10 k-points) on 4 vCPUs (Intel Xeon).", "r²SCAN+SOC single point with band energies, 2 runs (10 atoms, 3×3×3 k-mesh): 13 s (bands at 58 k-points) and 14 s (bands at 64 k-points) on 16 vCPUs (AMD EPYC).", "Gaussian-process model of a hybrid's correction to the bands, 3 runs: 1 s each on 4 vCPUs (AMD EPYC), summing to 3 s.", "HSE06+SOC single point with band energies, 2 runs (10 atoms, 16 k-points, light settings): 81 s (bands at 16 k-points) and 3.0 min (bands at 20 k-points) on 16 vCPUs.", "BoltzTraP2, band interpolation and Boltzmann transport (10 atoms, 6 bands, 98 irreducible k-points): 4 s on 4 vCPUs (AMD EPYC).", "BoltzTraP2, band interpolation and search for valleys (10 atoms, 6 bands, 98 irreducible k-points): 2 s on 4 vCPUs (AMD EPYC).", "Together these used 82 vCPU-minutes."]}}